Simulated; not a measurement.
{"formula": "Ba2Ni7F18", "space_group": "P-1", "property": "phonon spectrum", "method": {"name": "harmonic phonons by finite displacements in r²SCAN+U", "program": "The DFT code for the forces and phonopy 4.13 for the interpolation, with our own scripts for the force constants and sums", "known_error": "In our tests of r²SCAN on magnetic insulators, mostly with a U, the highest optical frequency at Γ, without any longitudinal shift, was typically 1% from the measured one and at worst 35% (17 crystals), and the entropy, which lacks the spins' part, up to 22% too low (4)."}, "notes": ["The force constants are from frozen waves at 8 distinct wavevectors, on a superlattice that is at least 13 Å across.", "The LO–TO splitting is from Born charges and ε∞ found by perturbation theory with PBEsol+U, on the crystal as relaxed in PBEsol+U, with a U of 6.2 eV on Ni, so the longitudinal modes and the highest frequency are less sure than the rest.", "The optical frequencies at Γ are without the shift of the longitudinal modes.", "The sums over the modes are given whether or not the crystal survives to each temperature, and leave out anharmonicity, thermal expansion and the spins' part.", "The forces are those of its calculated ferrimagnetic order at 0 K.", "An instability between the calculated wavevectors could be missed, as could a weak one to a uniform strain.", "The Debye temperature is that of a Debye spectrum with the same mean frequency, and can lie far from the usual one, which rests on the sound waves.", "The dispersion's lines are in the reciprocal axes of the conventional cell, and run from Γ up to the wave that doubles the primitive cell. A point with * is interpolated, which is least sure for the lowest branches, and can make a real mode imaginary. At ζ = 0 the longitudinal modes have their shift for that direction.", "Wavevectors q are in the reciprocal axes of the conventional cell.", "The remaining notes are on the crystal's structure and ground state.", "In our tests on five chlorides and bromides, the gap in r²SCAN with a U was up to 1.5 eV too narrow. We have tested no fluoride, whose gap may be several eV too narrow.", "r²SCAN+U can choose the wrong magnetic order, or give one to a crystal that really has none."], "values": {"has_imaginary_modes": false, "highest_frequency_cm-1": 546, "optical_frequencies_at_gamma_cm-1": [77, 84, 88, 96, 99, 106, 110, 118, 125, 131, 140, 140, 144, 149, 157, 161, 162, 164, 170, 172, 178, 179, 183, 194, 197, 199, 202, 206, 207, 215, 220, 228, 230, 232, 240, 241, 257, 264, 265, 270, 279, 290, 294, 294, 303, 312, 312, 327, 329, 330, 335, 338, 340, 346, 350, 352, 356, 363, 371, 375, 375, 384, 387, 394, 399, 409, 416, 427, 431, 441, 448, 450, 474, 486, 487, 497, 516, 531], "highest_longitudinal_frequency_at_gamma_cm-1": 546, "frequencies_at_zone_boundary_cm-1": {"q = (0, 0, 1/2)": [57, 58, 62, 62, 83, 92, 96, 99, 103, 105, 111, 123, 126, 141, 143, 146, 147, 154, 156, 157, 165, 166, 169, 182, 185, 186, 186, 193, 195, 204, 206, 213, 214, 227, 234, 238, 239, 245, 249, 255, 257, 263, 271, 278, 290, 291, 292, 305, 307, 321, 323, 324, 324, 336, 340, 342, 344, 353, 361, 362, 364, 373, 375, 381, 385, 397, 401, 402, 416, 421, 425, 436, 444, 455, 461, 476, 482, 490, 509, 527, 539], "q = (1/2, 0, 0)": [58, 65, 69, 75, 86, 91, 93, 96, 106, 115, 118, 122, 123, 126, 143, 144, 148, 152, 158, 166, 166, 168, 172, 175, 177, 185, 189, 196, 203, 204, 213, 218, 221, 226, 228, 232, 233, 242, 248, 255, 256, 262, 263, 270, 283, 290, 300, 306, 312, 314, 321, 328, 328, 337, 343, 343, 348, 348, 355, 363, 365, 367, 372, 385, 388, 396, 399, 406, 418, 422, 424, 435, 444, 453, 464, 481, 489, 496, 507, 528, 529], "q = (0, 1/2, 0)": [62, 66, 67, 74, 80, 86, 92, 106, 111, 112, 118, 122, 124, 130, 132, 138, 145, 151, 155, 157, 166, 172, 175, 181, 185, 186, 189, 198, 199, 206, 206, 213, 214, 224, 234, 235, 237, 242, 253, 258, 260, 266, 277, 285, 286, 292, 296, 302, 305, 309, 315, 320, 333, 336, 341, 344, 348, 351, 358, 366, 367, 371, 377, 382, 384, 386, 396, 399, 412, 415, 420, 439, 444, 457, 476, 479, 485, 488, 504, 526, 544], "q = (1/2, 1/2, 0)": [64, 66, 67, 75, 77, 87, 101, 102, 108, 113, 115, 127, 131, 132, 137, 142, 157, 158, 159, 160, 164, 168, 168, 174, 181, 190, 192, 198, 199, 203, 213, 214, 217, 224, 226, 231, 235, 246, 247, 256, 261, 270, 272, 284, 286, 291, 295, 296, 302, 305, 312, 318, 328, 337, 337, 340, 343, 354, 355, 366, 371, 373, 376, 380, 388, 391, 396, 412, 414, 416, 423, 426, 436, 460, 477, 481, 486, 505, 519, 522, 530], "q = (0, 1/2, 1/2)": [66, 70, 71, 74, 84, 89, 91, 101, 107, 108, 111, 116, 128, 136, 136, 140, 146, 150, 160, 160, 163, 167, 177, 178, 182, 186, 190, 196, 200, 205, 211, 214, 214, 226, 233, 242, 245, 246, 255, 255, 262, 266, 276, 278, 285, 292, 294, 299, 304, 310, 317, 322, 327, 327, 330, 333, 341, 350, 358, 359, 367, 380, 381, 382, 387, 389, 393, 411, 419, 422, 424, 433, 448, 453, 461, 482, 484, 500, 513, 522, 534], "q = (1/2, 1/2, 1/2)": [69, 74, 78, 80, 82, 87, 92, 101, 111, 114, 115, 120, 127, 132, 132, 147, 150, 152, 154, 160, 170, 172, 174, 177, 183, 188, 193, 197, 198, 203, 205, 211, 219, 231, 233, 233, 237, 243, 247, 251, 259, 264, 273, 280, 282, 293, 295, 299, 301, 313, 314, 316, 327, 328, 335, 344, 345, 348, 350, 355, 363, 369, 380, 380, 386, 403, 408, 412, 412, 422, 425, 429, 442, 454, 458, 488, 489, 502, 523, 524, 529], "q = (1/2, 0, 1/2)": [71, 73, 74, 75, 81, 86, 86, 91, 100, 102, 115, 121, 129, 133, 142, 147, 151, 155, 160, 165, 170, 171, 173, 176, 184, 185, 190, 191, 207, 207, 213, 215, 216, 227, 228, 231, 238, 240, 244, 248, 256, 263, 269, 273, 282, 293, 297, 306, 310, 314, 317, 317, 331, 332, 336, 340, 344, 344, 354, 360, 367, 371, 376, 382, 387, 401, 405, 407, 413, 422, 432, 440, 441, 457, 467, 479, 496, 500, 514, 515, 523]}, "dispersion_cm-1": {"(ζ, 0, 0)": {"ζ = 0": [0, 0, 0, 77, 84, 91, 97, 99, 110, 115, 118, 125, 131, 140, 140, 146, 149, 159, 161, 162, 164, 170, 172, 178, 180, 187, 194, 198, 199, 202, 206, 208, 215, 222, 228, 231, 232, 241, 243, 257, 265, 266, 271, 279, 290, 294, 297, 303, 313, 313, 329, 330, 330, 337, 340, 346, 348, 350, 352, 356, 364, 371, 375, 376, 387, 394, 399, 409, 416, 416, 430, 431, 441, 448, 473, 486, 487, 490, 498, 531, 531], "ζ = 1/4*": [34, 37, 66, 74, 85, 88, 91, 101, 108, 113, 117, 126, 129, 131, 140, 146, 150, 154, 158, 162, 166, 172, 173, 175, 182, 185, 188, 194, 200, 202, 212, 217, 218, 224, 228, 232, 236, 239, 244, 257, 259, 267, 269, 276, 282, 290, 302, 305, 311, 316, 318, 328, 331, 334, 339, 346, 348, 351, 356, 361, 365, 369, 374, 378, 388, 397, 399, 408, 414, 422, 426, 434, 442, 450, 468, 483, 490, 492, 503, 529, 531], "ζ = 1/2": [58, 65, 69, 75, 86, 91, 93, 96, 106, 115, 118, 122, 123, 126, 143, 144, 148, 152, 158, 166, 166, 168, 172, 175, 177, 185, 189, 196, 203, 204, 213, 218, 221, 226, 228, 232, 233, 242, 248, 255, 256, 262, 263, 270, 283, 290, 300, 306, 312, 314, 321, 328, 328, 337, 343, 343, 348, 348, 355, 363, 365, 367, 372, 385, 388, 396, 399, 406, 418, 422, 424, 435, 444, 453, 464, 481, 489, 496, 507, 528, 529]}, "(0, ζ, 0)": {"ζ = 0": [0, 0, 0, 77, 84, 93, 99, 103, 106, 110, 118, 125, 131, 140, 141, 144, 149, 158, 162, 162, 164, 170, 172, 178, 181, 183, 194, 199, 199, 202, 206, 210, 215, 221, 229, 232, 236, 241, 241, 257, 265, 266, 271, 279, 290, 294, 295, 303, 313, 318, 328, 329, 330, 338, 340, 346, 347, 350, 356, 359, 370, 371, 375, 375, 384, 394, 397, 402, 409, 416, 431, 435, 448, 448, 474, 478, 486, 487, 501, 531, 536], "ζ = 1/4*": [36, 37, 62, 75, 85, 90, 94, 102, 107, 112, 119, 120, 127, 133, 138, 146, 147, 151, 154, 162, 166, 173, 178, 180, 182, 185, 186, 196, 200, 202, 206, 215, 220, 222, 228, 233, 240, 240, 246, 258, 261, 269, 272, 276, 289, 291, 298, 304, 312, 314, 320, 328, 331, 335, 340, 345, 348, 350, 355, 362, 368, 371, 375, 380, 384, 389, 399, 400, 411, 416, 424, 437, 445, 454, 474, 479, 486, 487, 503, 527, 541], "ζ = 1/2": [62, 66, 67, 74, 80, 86, 92, 106, 111, 112, 118, 122, 124, 130, 132, 138, 145, 151, 155, 157, 166, 172, 175, 181, 185, 186, 189, 198, 199, 206, 206, 213, 214, 224, 234, 235, 237, 242, 253, 258, 260, 266, 277, 285, 286, 292, 296, 302, 305, 309, 315, 320, 333, 336, 341, 344, 348, 351, 358, 366, 367, 371, 377, 382, 384, 386, 396, 399, 412, 415, 420, 439, 444, 457, 476, 479, 485, 488, 504, 526, 544]}, "(0, 0, ζ)": {"ζ = 0": [0, 0, 0, 77, 84, 90, 99, 99, 110, 118, 119, 125, 131, 140, 140, 144, 149, 159, 161, 162, 164, 172, 174, 178, 179, 183, 194, 198, 199, 202, 206, 207, 215, 220, 228, 230, 232, 241, 241, 257, 265, 265, 276, 279, 290, 294, 294, 306, 313, 313, 329, 329, 330, 335, 339, 341, 346, 350, 356, 362, 371, 371, 375, 379, 386, 394, 395, 409, 411, 416, 430, 431, 446, 448, 469, 480, 486, 487, 499, 531, 540], "ζ = 1/4*": [30, 33, 54, 75, 80, 87, 95, 101, 105, 112, 118, 121, 136, 142, 142, 144, 147, 155, 159, 161, 164, 169, 171, 181, 183, 184, 185, 191, 198, 201, 209, 211, 215, 226, 232, 232, 234, 243, 246, 254, 258, 269, 273, 277, 290, 291, 296, 305, 308, 317, 325, 327, 331, 335, 338, 340, 347, 351, 357, 362, 368, 372, 374, 381, 385, 395, 398, 404, 415, 419, 427, 434, 445, 451, 466, 478, 483, 489, 504, 529, 540], "ζ = 1/2": [57, 58, 62, 62, 83, 92, 96, 99, 103, 105, 111, 123, 126, 141, 143, 146, 147, 154, 156, 157, 165, 166, 169, 182, 185, 186, 186, 193, 195, 204, 206, 213, 214, 227, 234, 238, 239, 245, 249, 255, 257, 263, 271, 278, 290, 291, 292, 305, 307, 321, 323, 324, 324, 336, 340, 342, 344, 353, 361, 362, 364, 373, 375, 381, 385, 397, 401, 402, 416, 421, 425, 436, 444, 455, 461, 476, 482, 490, 509, 527, 539]}}, "density_of_states": {"bin_width_cm-1": 40, "percent_of_modes": [0, 4, 9, 10, 12, 10, 9, 9, 10, 9, 7, 4, 5, 2]}, "mean_frequency_cm-1": 270, "mean_frequency_by_element_cm-1": {"Ba": 94, "Ni": 238, "F": 301}, "debye_temperature_of_the_mean_frequency_K": 517, "widest_gap_cm-1": 0, "zero_point_energy_meV_per_atom": 50.1, "vibrational_free_energy_meV_per_atom": {"50 K": 50, "100 K": 48, "200 K": 37, "298 K": 16, "600 K": -86, "1000 K": -278}, "vibrational_entropy_J_per_K_mol_atoms": {"50 K": 1.6, "100 K": 6.1, "200 K": 15.9, "298 K": 23.8, "600 K": 39.8, "1000 K": 52.2}, "isochoric_heat_capacity_J_per_K_mol_atoms": {"50 K": 3.6, "100 K": 10.0, "200 K": 18.1, "298 K": 21.3, "600 K": 23.9, "1000 K": 24.6}, "isochoric_specific_heat_at_298_K_J_per_g_K": 0.559, "mean_on_site_force_constant_N_per_m": {"Ba": 84, "Ni": 243, "F": 117}, "rms_displacement_along_one_axis_at_298_K_Å": {"Ba": 0.092, "Ni": 0.077, "F": 0.099}, "rms_displacement_along_one_axis_at_0_K_Å": {"Ba": 0.038, "Ni": 0.04, "F": 0.06}, "rms_displacement_by_axis_at_298_K_Å": {"Ba": {"a": 0.088, "b": 0.093, "c": 0.096}, "Ni": {"a": 0.077, "b": 0.077, "c": 0.078}, "F": {"a": 0.098, "b": 0.1, "c": 0.098}}}, "structure": {"cell": {"a": 6.922, "b": 7.225, "c": 7.446, "alpha": 94.44, "beta": 93.24, "gamma": 115.76}, "sites": [["Ba", "2i", 0.3132, 0.6928, 0.1339], ["Ni", "1a", 0, 0, 0], ["Ni", "2i", 0.1818, 0.3848, 0.6962], ["Ni", "2i", 0.1903, 0.8769, 0.6823], ["Ni", "2i", 0.3948, 0.2786, 0.3825], ["F", "2i", 0.0807, 0.2833, 0.929], ["F", "2i", 0.0964, 0.1249, 0.2602], ["F", "2i", 0.0986, 0.6055, 0.7796], ["F", "2i", 0.1084, 0.7717, 0.4257], ["F", "2i", 0.283, 0.0077, 0.9436], ["F", "2i", 0.2953, 0.1754, 0.6212], ["F", "2i", 0.318, 0.5128, 0.4727], ["F", "2i", 0.4802, 0.5615, 0.8232], ["F", "2i", 0.4957, 0.9224, 0.6812]], "relaxed_in": "r²SCAN+U (U = 2.4 eV on Ni)", "starting_structure": "a measured one from the Crystallography Open Database"}, "ground_state": {"method": "r²SCAN+U", "program": "dft", "energy_above_hull_meV_per_atom": 0, "magnetic_order": "ferrimagnetic"}, "notes_on_the_results": {"notes": ["The zone's boundary is listed only where a wave doubles the cell. The softest mode there has 51% of its kinetic energy on Ba, 26% on Ni and 23% on F. Ba moves furthest.", "The spectrum has no gap wider than 6 cm⁻¹."]}, "run_times": {"this_property": ["r²SCAN+U single point, 383 runs (spin-polarised): from 23 s (27 atoms, 4×4×4 k-mesh) to 1.9 min (54 atoms, 32 k-points) on 16 vCPUs (AMD EPYC), summing to 7.6 h.", "PBEsol+U single point, 2 runs (27 atoms, spin-polarised): 14 s (36 k-points) and 35 s (120 k-points) on 16 vCPUs (AMD EPYC).", "PBEsol+U relaxation (27 atoms, 36 k-points, spin-polarised, 4 steps): 23 s on 16 vCPUs (AMD EPYC).", "PBEsol+U single point with band energies, 2 runs (27 atoms, 120 k-points, spin-polarised): 63 s (bands at 82 k-points) and 69 s (bands at 142 k-points) on 16 vCPUs (AMD EPYC).", "PBEsol+U DFPT permittivity and Born charges with their ground state (27 atoms, 36 k-points, further k-points of its own for the field's response, spin-polarised): 2.9 min on 16 vCPUs (AMD EPYC).", "phonopy, phonon spectrum and thermal properties from given force constants (27 atoms): 45 s on 4 vCPUs (Intel Xeon).", "phonopy, phonon density of states from given force constants (27 atoms): 14 s on 4 vCPUs (Intel Xeon).", "phonopy, phonon dispersion from given force constants (27 atoms): 2 s on 4 vCPUs (Intel Xeon).", "Together these used 123 vCPU-hours."]}}